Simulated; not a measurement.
{"property": "adsorption energy", "adsorbate": "RuCp2", "adsorbate_name": "bis(cyclopentadienyl)ruthenium", "adsorbate_formula": "C10H10Ru", "surface": "bare Ir(111)", "series": ["Adsorption of compounds of Ru on bare Ir(111), changing the ligands", "Adsorption of the compounds MCp2 on bare Ir(111), changing the central atom M", "Adsorption of RuCp2 on the close-packed faces of bare metals, changing the metal"], "definition": "The energy of the slab with one adsorbate, less those of the relaxed clean slab and the free adsorbate, so that a negative one means binding. It has no zero-point, thermal or spin–orbit term.", "method": "Plane-wave PAW DFT, with a dipole correction and Gaussian smearing of 0.2 eV, extrapolated to none. r²SCAN+rVV10 relaxed the slabs at a cutoff of 570 eV with a shifted 2×2 mesh, and their energies are single points with a shifted 3×3 mesh. rev-vdW-DF2 and vdW-DF2 each relaxed the lowest structure and its references again, with no search of its own (so a looser form may be lower in it) and with the slab scaled to its own lattice, at 510 eV (570 for vdW-DF2). The free adsorbate is in a box, at Γ with 0.01 eV of smearing, relaxed from a conformer that the learned potential OrbMol chose. The DFT code's cutoffs are the middle of a smooth edge, and its single points have its search for lower electronic states. The slab's runs have no spin, and that with the adsorbate was tested for a magnetic state.", "slab": "The slab was cut from the bulk crystal, with 4 atomic layers. The lowest 2 are held at the bulk's places. Its cell has 64 Ir, and one adsorbate on one side, which is 0.98 per nm².", "search": "The learned potential PET-MAD with D3 and another learned potential proposed poses from 240 starts and 48 further moves. DFT took a few steps in 17 trials, and went on to relax 4. The search was for the whole molecule, and didn't look for its reactions, whose products may lie much lower. A further search with PET-MAD, from 80 more starts, let the molecule's ligands slip on its metal, and DFT's trials include its best whole poses. Starts were put in contact, so a barrier may lie between the gas and a structure here.", "known_errors": "Against 16 measured energies of NH₃ and small organic molecules on Cu, Ag, Au and Pt, r²SCAN+rVV10 failed our check. It missed them by 0.22 eV on average (31% of their mean), always binding too strongly, and changes between like cases by 0.22 eV (42%). The other methods' errors in the energies were 11% in rev-vdW-DF2, 34% in vdW-DF2 and 55% in RPBE (4 cases). None of those adsorbates had Ru. Against the RPA on its own structures, on Cu, Ru, Mo and TiN, r²SCAN+rVV10 bound molecules more strongly by 0.42 eV on average (44%, in 38 cases), and atoms and radicals by 0.45 eV (12%, in 17). rev-vdW-DF2 did so by 21% and 13%. In 70 random cases, two searches that were at least as thorough as this one differed by over 0.05 eV in five (by up to 1.2 eV, or about 50%), and in a sixth only one of them found a minimum with the molecule whole. So a lower structure is missed in a few per cent or more. In 25 cases, 1.3 to 2 times the area moved the energy by 0.02 eV on average (1%), and 0.19 at most. On ten metallic faces two more held layers moved CO's and O's energies by 0.06 eV on average (2%), and by 0.13 at most. ", "notes": ["A ligand has slipped or loosened, so that 6 of the molecule's 10 Ru–C bonds are still near a normal length."], "doubts": ["Some of these results are doubtful; see the notes after them."], "adsorption_energy_eV": {"r²SCAN+rVV10": -2.43, "rev-vdW-DF2": -2.08}, "lower_product_from_another_start": {"about": "So in r²SCAN+rVV10 the whole adsorbate is at best metastable. The barrier to this wasn't calculated and may be high, and other products may lie lower.", "binding": "It is split into C10H8Ru (bonded to the surface's Ir) and 2 × H (bonded to the surface's Ir). Within the adsorbate 2 C–H bonds opened."}, "in_r²SCAN+rVV10": {"geometry": {"about": "A bond here is a distance within 0.4 Å of the sum of two covalent radii, or 0.3 Å with H.", "binding": "Its Ru is bonded to 4 Ir of the surface; 4 of its C are each bonded to 1 Ir of the surface. Within the adsorbate 4 Ru–C bonds opened.", "bonds_to_the_surface": {"adsorbate Ru (which had bonds to 10 C) to surface Ir": {"ang": [2.53, 2.55, 2.97, 3.23], "bond_index_ICOBI": [0.48, 0.52, 0.24, 0.14]}, "adsorbate C (which had bonds to 2 C, 1 H and 1 Ru) to surface Ir": {"ang": [2.1, 2.15, 2.15, 2.23], "bond_index_ICOBI": [0.58, 0.59, 0.48, 0.37]}}, "height_of_its_lowest_C_over_the_outermost_Ir_ang": 2.05, "its_most_changed_bonds_free_and_adsorbed_ang": {"Ru–C": [[2.177, 4.347], [2.178, 4.267], [2.177, 3.258], [2.178, 2.919]], "C–C": [[1.429, 1.511], [1.429, 1.5], [1.429, 1.5], [1.429, 1.484]], "C–H": [[1.079, 1.096], [1.079, 1.092], [1.079, 1.09], [1.079, 1.088]]}, "largest_move_in_the_slab_but_for_H_ang": {"Ir": 0.23}, "shortest_distance_to_its_periodic_images_ang": 3.11}, "parts_of_the_energy_eV": {"straining_the_slab": 0.51, "straining_the_adsorbate": 6.89, "between_its_periodic_images_without_the_slab": -0.03, "joining_the_two_in_those_shapes": -9.8}, "rVV10's_term_within_the_whole_eV": -1.17, "bader_charges_e": {"net_on_the_adsorbate's_atoms": 0.16, "at_its_closest_bonds_before_and_after": {"adsorbate C (which had bonds to 2 C, 1 H and 1 Ru)": [-0.11, -0.09], "adsorbate Ru (which had bonds to 10 C)": [0.67, 0.61], "surface Ir": [-0.07, -0.13]}}, "dipole_of_the_free_adsorbate_debye": 0.0, "work_function_clean_and_covered_eV": [5.63, 3.91], "d_band_centre_of_the_clean_site_from_the_fermi_level_eV": {"Ir": -2.32}, "other_relaxed_structures": [{"binding": "Its Ru is bonded to 3 Ir of the surface; 3 of its C are each bonded to 1 Ir of the surface; 1 of its C is bonded to 2 Ir of the surface; 1 of its H is bonded to 1 Ir of the surface. Within the adsorbate 2 Ru–C bonds opened.", "closest_bonds": ["adsorbate Ru (which had bonds to 10 C) to surface Ir, 2.60 Å", "adsorbate Ru (which had bonds to 10 C) to surface Ir, 2.63 Å"], "energy_from_the_same_zero_eV": -1.61}, {"binding": "No atom of it is within bonding distance of the surface, and it has no ordinary hydrogen bond.", "energy_from_the_same_zero_eV": -0.93}], "structure": {"about": "In Å, from the slab's nearest atom, with z along the outward normal.", "cell_ang": [[10.844, 0.0, 0.0], [-5.422, 9.391, 0.0], [0.0, 0.0, 28.0]], "adsorbate": ["Ru -3.33 3.50 2.07", "C -2.96 0.26 2.21", "C -2.47 1.60 2.67", "C -1.06 1.66 2.16", "C -0.57 0.24 2.01", "C -1.81 -0.58 2.02", "H -3.90 -0.13 2.58", "H -2.51 1.61 3.76", "H -0.38 2.34 2.68", "H 0.25 -0.08 2.65", "H -1.80 -1.64 2.27", "C -2.87 3.96 4.21", "C -4.20 3.44 4.10", "C -4.96 4.36 3.32", "C -4.09 5.45 2.99", "C -2.80 5.19 3.52", "H -2.04 3.49 4.73", "H -4.57 2.52 4.51", "H -6.00 4.27 3.05", "H -4.37 6.31 2.40", "H -1.93 5.82 3.39"], "nearest_atoms_of_the_slab": ["Ir 0.00 0.00 0.00", "Ir -1.36 2.38 0.16", "Ir -2.78 -0.05 0.09", "Ir -1.39 -2.41 -0.08", "Ir -2.72 4.72 -0.06", "Ir -4.14 2.30 -0.03", "Ir -4.08 7.04 -0.08", "Ir -5.48 -0.03 -0.08", "Ir -5.45 4.66 -0.06", "Ir 1.35 2.34 -0.08", "Ir -4.12 -2.39 -0.08", "Ir 0.00 4.69 -0.07", "Ir 2.69 -0.03 -0.07", "Ir -1.38 7.02 -0.08", "Ir -6.82 2.32 -0.07", "Ir -8.16 4.67 -0.07"]}}, "as_the_other_functionals_relaxed_it": {"rev-vdW-DF2": {"lattice_longer_by_percent": 0.6, "bond_from_its_Ru_to_Ir_ang": 2.54}, "vdW-DF2": {"lattice_longer_by_percent": 4.0, "binding": "Its Ru is bonded to 3 Ir of the surface; 4 of its C are each bonded to 1 Ir of the surface. Within the adsorbate 4 Ru–C bonds opened.", "bond_from_its_Ru_to_Ir_ang": 2.58}}, "orbital_levels_from_the_vacuum_eV": {"about": "An empty level within 1.2 eV of the vacuum is left out.", "r²SCAN+rVV10": {"free_adsorbate": {"highest_filled": -4.82}}}, "notes_on_the_results": {"doubts": ["It counts as whole, but has 4 Ru–C bonds stretched by over 18%, and so has gone part of the way to a reaction."]}, "runs_below": "They are those on the slab with its adsorbate, and any that ran out of memory. The references' had like inputs, and are left out with their warnings. The first steps were stopped after six on purpose, which the DFT code can call a failure.", "run_times": ["relaxations with a learned potential, and not DFT (85 atoms): 32 s on one shared H100.", "search for poses with the learned potential PET-MAD-S 1.6.0 and D3, 2 runs (85 atoms): 846 to 893 s each on 16 vCPUs (AMD EPYC).", "r²SCAN+rVV10 first steps from several poses in the DFT code, 5 runs (85 atoms): 493 to 1,349 s each on 8 vCPUs (AMD EPYC, Intel Xeon).", "r²SCAN+rVV10 relaxation, 5 runs (85 atoms): 367 to 2,042 s each on 8 vCPUs (AMD EPYC, Intel Xeon).", "r²SCAN+rVV10 single point (85 atoms): 5,520 s on 16 vCPUs (Intel Xeon).", "r²SCAN+rVV10 single point, 3 runs (85 atoms): 507 to 589 s each on 8 vCPUs (AMD EPYC).", "rev-vdW-DF2 relaxation, 2 runs (85 atoms): 575 to 622 s each on 8 vCPUs (AMD EPYC).", "rev-vdW-DF2 single point, 2 runs (85 atoms): 168 to 699 s each on 8 vCPUs (AMD EPYC, Intel Xeon).", "vdW-DF2 relaxation, 2 runs (85 atoms): 916 to 930 s each on 8 vCPUs (AMD EPYC, Intel Xeon).", "vdW-DF2 single point, 2 runs (85 atoms): 188 to 215 s each on 8 vCPUs (AMD EPYC, Intel Xeon)."]}